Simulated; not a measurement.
{"formula": "AgMnF6", "space_group": "I4/mmm", "property": "relaxed structure and formation energy", "method": {"name": "r²SCAN+U (U = 1.7 eV on Mn)", "program": "dft", "known_error": "On oxides and halides with a U in our tests, it missed measured formation enthalpies by 0.03 eV per atom and volumes by 1% on average. Its competing phases and elements may have used any of our builds. Put on one zero, their energies agreed within 0.13 meV per atom in nine of ten, but about one magnetic run in fifty ended in another state."}, "notes": ["A learned potential took the relaxation's first steps, and DFT finished it. No distortion of lower symmetry was looked for, except any that an order of spins or orbitals brings, so the crystal may be unstable against one.", "The hull is built from a list of measured and predicted phases of these elements, in the same method. Most of those were relaxed by a learned potential and then loosely by DFT, which in a few left the potential's cell as it was.", "The energies of the metals with a U, and of O₂, F₂ and Cl₂, each have a shift that is fitted to measured formation enthalpies.", "In our tests on fluorides of Cr and Co, the method favoured the metal's higher valence by about 0.2 eV per metal atom, which bears on the energy above the hull.", "A label such as F1 counts that element's sites, in the structure's order.", "The formation energy is relative to fcc Ag, Mn's fitted energy and F₂'s fitted energy.", "Its gap is called direct or indirect in the zone of the magnetic cell, which is twice as large as the crystal's primitive cell and folds its bands.", "r²SCAN+U can choose the wrong magnetic order, or give one to a crystal that really has none."], "caution": "Some of these results are doubtful; see the notes after them.", "values": {"formation_energy_eV_per_atom": -2.025, "energy_above_hull_meV_per_atom": 58, "band_gap_eV": 0.1, "gap_is_direct": false, "least_direct_gap_eV": 0.31, "density_g_per_cm3": 3.62, "volume_Å3_per_atom": 15.88, "magnetic_order": "antiferromagnetic", "kind_of_order_is_decided_in_this_method": true, "net_moment_μB_per_formula_unit": 0.0, "dimensions_of_bonding": 3, "is_polar": false, "nearest_neighbours_Å": {"Mn–F": 1.79, "Ag–F": 2.08}, "neighbours": {"Ag": "6 F (4 at 2.08 and 2 at 2.36 Å) [AgF₆ octahedron, uneven bonds]", "Mn": "6 F (2 at 1.79 and 4 at 1.83 Å) [MnF₆ octahedron]", "F1": "1 Mn at 1.79 Å and 1 Ag at 2.36 Å (Mn–F–Ag 180°)", "F2": "1 Mn at 1.83 Å and 1 Ag at 2.08 Å (Mn–F–Ag 180°)"}, "shortest_distances_of_other_pairs_Å": {"Ag–Mn": 3.91}, "lowest_mixture_of_other_formulas": [{"formula": "MnF4", "space_group": "I4_1/a", "share_of_atoms": 0.625, "formation_energy_eV_per_atom": -2.434, "structure_is_from": "the Materials Project"}, {"formula": "AgF2", "space_group": "Pbca", "share_of_atoms": 0.375, "formation_energy_eV_per_atom": -1.342, "structure_is_from": "the Materials Project"}], "energy_above_that_mixture_meV_per_atom": 0}, "structure": {"cell": {"a": 5.533, "c": 8.3}, "sites": [["Ag", "2a", 0, 0, 0], ["Mn", "2b", 0, 0, 0.5], ["F", "4e", 0, 0, 0.2845], ["F", "8h", 0.2661, 0.2661, 0]], "relaxed_in": "r²SCAN+U (U = 1.7 eV on Mn)", "before_relaxation": {"source": "a calculated one from the Alexandria database", "space_group": "Fm-3m", "cell": {"a": 8.071}, "sites": [["Ag", "4a", 0, 0, 0], ["Mn", "4b", 0.5, 0.5, 0.5], ["F", "24e", 0.2705, 0, 0]]}}, "notes_on_the_results": {"notes": ["The crystal's relaxation began in space group Fm-3m with 8 atoms in the primitive cell, and didn't keep that symmetry.", "Through its 6 F, Ag shares corners with 6 Mn. Through its 6 F, Mn shares corners with 6 Ag.", "The crystal lies 58 meV per atom above another structure of this formula, one from our own calculations in space group P-1. That structure has a formation energy of −2.082 eV per atom and 12.7 Å³ per atom, and is listed with 16 atoms in its primitive cell. On its own mesh of k-points, that structure's gap is 0.9 eV in r²SCAN+U (a full calculation may find another magnetic order, and a gap that differs by about 1 eV).", "Against the structure on which the magnetic orders were first compared, the lowest one's relaxation strains the crystal by up to 3.1% and shifts atoms by up to 0.09 Å.", "The starting structure's symmetry leaves electrons in a partly filled degenerate level, so strains that split it were tried too, and led to this state.", "Occupations of the d shells' natural orbitals, out of 1 for each spin, with U = 1.7 eV on Mn: Mn, majority 0.99 × 3, 0.43, 0.41 and minority 0.29, 0.24, 0.14 × 2, 0.12.", "The electrons with a U may settle in several states, and this is the lowest that a search found in this cell.", "The crystal has moments on Ag, which has no U, and in our tests on such compounds so narrow a gap in r²SCAN+U was typically a seventh of HSE06's."]}, "run_times": {"relaxation_and_ground_state": ["The learned potential PET-OMat, first guess at the structure, which DFT may not use (8 atoms): 13 s on 4 vCPUs (AMD EPYC).", "r²SCAN+U single point, 61 runs (spin-polarised): from 6 s (8 atoms, 4×4×4 k-mesh) to 25 s (32 atoms, 54 k-points, light settings) on 4 vCPUs (AMD EPYC), summing to 13 min.", "r²SCAN+U single point, 7 runs (spin-polarised): from 7 s (16 atoms, 108 k-points, light settings) to 32 s (32 atoms, 256 k-points) on 16 vCPUs (AMD EPYC), summing to 2.3 min.", "r²SCAN+U search for the lowest filling of the orbitals, 3 runs (spin-polarised, light settings): from 7 s (8 atoms, 3×3×3 k-mesh) to 11 s (16 atoms, 16 k-points) on 4 vCPUs (AMD EPYC), summing to 27 s.", "r²SCAN+U relaxation, 13 runs (spin-polarised): from 8 s (8 atoms, 7×7×7 k-mesh, 5 steps) to 43 s (32 atoms, 100 k-points, 8 steps) on 16 vCPUs (AMD EPYC), summing to 4.2 min.", "r²SCAN+U relaxation (8 atoms, 7×7×7 k-mesh, spin-polarised, 4 steps): 12 s on 4 vCPUs (AMD EPYC).", "r²SCAN+U single point, 2 runs (8 atoms, light settings): 5 s (6×6×6 k-mesh) and 50 s (144 k-points) on 4 vCPUs (AMD EPYC).", "r²SCAN+U single point with band energies, 2 runs (16 atoms, 150 k-points, spin-polarised): 14 s (bands at 20 k-points) and 24 s (bands at 110 k-points) on 16 vCPUs (AMD EPYC).", "Together these used 2.9 vCPU-hours."]}}